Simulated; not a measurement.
{"material": "Zn", "structure_type": "space group P6_3/mmc", "space_group": "P6_3/mmc (194)", "method": "Plane-wave PAW DFT, on a perfect, fully ordered crystal. r²SCAN, PBEsol and RPBE each relaxed it at 0 K within its space group, and searched its primitive cell for a lower electronic or magnetic state. Each keeps its own lattice. The main method is r²SCAN, whose lattice and moments any further method takes, with no such search. Spin–orbit coupling is left out unless it's named. Each film or square line is a flawless single crystal at 295 K, with the bulk's bands, and with walls that are assumed to scatter every electron diffusely. Grain boundaries, liners, surface states and confinement are left out, so the narrowest widths only show that model's limit. It's solved in the relaxation-time approximation, in which each state takes the transport time of the nearest patch of the Fermi surface in the bulk's full Boltzmann solution for scattering by phonons. A mean is over 192 evenly spread orientations, as for long grains in series.", "lab_check": "This model passed its lab check on elemental metals' films. With diffuse faces the main method differed from 16 measured rises in resistivity of thin single-crystal films, of 6 elemental metals and nearly all from one laboratory, by 39% on average (12 too low), where our limit for passing is 50%, and gave about half of the one magnet's. It differed from 12 less certain values by a factor of 1.5 on average. An earlier study of this model missed a stricter limit on more films. Lines are unchecked. No compound has a firm check.", "conventional_cell_by_method": {"r²SCAN": {"a_A": 2.6079, "c_A": 4.9065}, "PBEsol": {"a_A": 2.6103, "c_A": 4.7972}, "RPBE": {"a_A": 2.6749, "c_A": 5.1679}}, "primitive_cell_in_r²SCAN": {"vectors_A": [[2.6079, 0.0, 0.0], [-1.304, 2.2585, 0.0], [0.0, 0.0, 4.9065]], "fractional_sites": [["Zn", 0.3333, 0.6667, 0.25], ["Zn", 0.6667, 0.3333, 0.75]]}, "largest_difference_from_a_fuller_solution_on_the_Cartesian_axes_at_5_to_20_nm_percent": {"r²SCAN": 8.5, "PBEsol": 6.7, "RPBE": 10.0}, "widths_nm": [2, 3, 4, 5, 7, 10, 15, 20, 30, 50], "mean_resistivity_uohm_cm": {"r²SCAN": {"bulk": 7.11, "film": [27.6, 21.5, 18.3, 16.2, 13.8, 11.8, 10.3, 9.45, 8.63, 7.98], "line": [54.5, 38.9, 31.1, 26.3, 20.8, 16.7, 13.4, 11.7, 10.1, 8.84]}, "PBEsol": {"bulk": 5.41, "film": [24.8, 19.0, 16.0, 14.1, 11.8, 9.97, 8.48, 7.7, 6.91, 6.27], "line": [51.4, 36.3, 28.7, 24.1, 18.8, 14.7, 11.6, 9.97, 8.38, 7.12]}, "RPBE": {"bulk": 8.14, "film": [28.9, 22.6, 19.3, 17.3, 14.8, 12.8, 11.2, 10.4, 9.61, 8.98], "line": [55.5, 39.9, 32.0, 27.3, 21.7, 17.6, 14.3, 12.7, 11.1, 9.83]}}, "least_and_most_of_the_orientations_tried_in_r²SCAN_uohm_cm": {"film": {"5 nm": [11.9, 21.6], "10 nm": [9.95, 14.2], "20 nm": [8.56, 10.3]}, "line": {"5 nm": [20.0, 30.3], "10 nm": [13.8, 18.3], "20 nm": [10.5, 12.4]}}, "by_top_face_in_r²SCAN_uohm_cm": {"(0001), with the current along [11-20]": {"film": {"5 nm": 12.8, "10 nm": 10.1, "20 nm": 8.56}, "line": {"5 nm": 20.0, "10 nm": 13.8, "20 nm": 10.5}}, "(0001), with the current at right angles to [11-20]": {"film": {"5 nm": 12.8, "10 nm": 10.1, "20 nm": 8.56}, "line": {"5 nm": 29.8, "10 nm": 17.9, "20 nm": 12.0}}, "(10-10), with the current along [-12-10]": {"film": {"5 nm": 11.9, "10 nm": 9.95, "20 nm": 8.68}, "line": {"5 nm": 20.0, "10 nm": 13.8, "20 nm": 10.5}}, "(10-10), with the current at right angles to [-12-10]": {"film": {"5 nm": 13.3, "10 nm": 10.7, "20 nm": 9.18}, "line": {"5 nm": 20.7, "10 nm": 14.3, "20 nm": 10.9}}, "(11-20), with the current along [1-100]": {"film": {"5 nm": 21.6, "10 nm": 14.2, "20 nm": 10.3}, "line": {"5 nm": 29.8, "10 nm": 17.9, "20 nm": 12.0}}, "(11-20), with the current at right angles to [1-100]": {"film": {"5 nm": 14.6, "10 nm": 11.2, "20 nm": 9.36}, "line": {"5 nm": 20.7, "10 nm": 14.3, "20 nm": 10.9}}, "(10-11), with the current along [-12-10]": {"film": {"5 nm": 13.9, "10 nm": 10.7, "20 nm": 8.95}, "line": {"5 nm": 20.3, "10 nm": 14.1, "20 nm": 10.6}}, "(10-11), with the current at right angles to [-12-10]": {"film": {"5 nm": 16.3, "10 nm": 12.0, "20 nm": 9.67}, "line": {"5 nm": 23.2, "10 nm": 15.5, "20 nm": 11.5}}}, "mean_resistivity_of_a_10_nm_line": {"range_across_methods_as_percent_of_their_mean": 17.0, "over_copper's_in_the_same_functional": {"r²SCAN": 2.05, "PBEsol": 1.84, "RPBE": 2.03}}, "mean_resistivity_of_a_5_nm_line": {"range_across_methods_as_percent_of_their_mean": 12.0, "over_copper's_in_the_same_functional": {"r²SCAN": 1.81, "PBEsol": 1.68, "RPBE": 1.77}}, "run_times": ["r²SCAN relaxation of the crystal, with a search for lower electronic states, in the DFT code (2 atoms): 45 s on 32 vCPUs (Intel Xeon).", "PBEsol relaxation of the crystal, with a search for lower electronic states, in the DFT code (2 atoms): 21 s on 32 vCPUs (Intel Xeon).", "RPBE relaxation of the crystal, with a search for lower electronic states, in the DFT code (2 atoms): 18 s on 32 vCPUs (Intel Xeon).", "r²SCAN phonons and phonon-limited resistivity, in the DFT code (2 atoms): 41 s on one H100.", "PBEsol phonons and phonon-limited resistivity, in the DFT code (2 atoms): 49 s on one H100.", "RPBE phonons and phonon-limited resistivity, in the DFT code (2 atoms): 56 s on one H100."]}